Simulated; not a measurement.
{"formula": "Sr2SnBiP", "space_group": "P2_1/m", "property": "refractive index and optical absorption", "method": {"name": "r²SCAN with spin–orbit coupling, by independent particles, with the shift that would give HSE06's gap without the coupling, and without excitons, local fields or phonons", "program": "dft", "known_error": "In our tests it missed 15 measured gaps of compounds of Tl, Pb or Bi by 0.4 eV on average, mostly too low, and eight refractive indices were 4% too high."}, "notes": ["Each transition is smeared by 0.1 eV, which limits how well an onset is placed.", "The remaining notes are on the crystal's structure and ground state.", "The ground state's two gaps alone don't show whether spin–orbit coupling has inverted the bands.", "Without spin–orbit coupling, the gap in r²SCAN+rVV10 of a compound of Pb, Bi or Po can be far wider than the real one, as it is in PbTe and Bi₂Te₃.", "With spin–orbit coupling a gap in r²SCAN+rVV10 is usually too narrow, unless the bands are inverted, so it needn't be nearer the real one than the gap without."], "values": {"refractive_index_at_long_wavelengths": 3.48, "electronic_permittivity": 12.1, "refractive_index_at_589_nm": 3.8, "refractive_index_at_589_nm_by_polarisation": {"along b": 3.72, "at 52° from a": 3.38, "at 36° from c": 4.39}, "birefringence_at_long_wavelengths": 0.923, "birefringence_at_589_nm": 1.01, "abbe_number": null, "onset_of_direct_absorption_at_1_per_μm_eV": 0.83, "onset_above_band_gap_eV": 0.4, "onset_of_direct_absorption_at_10_per_μm_eV": 1.54, "direct_absorption_at_589_nm_per_μm": 33, "efficiency_of_an_ideal_solar_cell_0.5_μm_thick_by_direct_absorption_percent": 8.4}, "structure": {"cell": {"a": 7.124, "b": 4.492, "c": 10.996, "beta": 105.62}, "sites": [["Sr", "2e", 0.1285, 0.25, 0.3648], ["Sr", "2e", 0.7746, 0.25, 0.0107], ["Sn", "2e", 0.3424, 0.25, 0.7804], ["Bi", "2e", 0.6381, 0.25, 0.3923], ["P", "2e", 0.0013, 0.25, 0.8238]], "relaxed_in": "r²SCAN+rVV10", "starting_structure": "a calculated one from the Alexandria database"}, "ground_state": {"method": "r²SCAN+rVV10", "program": "dft", "energy_above_hull_meV_per_atom": 54, "magnetic_order": "none"}, "notes_on_the_results": {"notes": ["Every transition is moved up by 0.14 eV, which without the coupling would make the least direct gap 0.96 eV, as in HSE06. The coupling narrows r²SCAN's least direct gap by 0.13 eV, to 0.69 eV, which the shift makes 0.83 eV. It narrows r²SCAN's band gap by 0.17 eV, and the same change turns the 0.59 eV in HSE06 into 0.43 eV.", "Some polarisation reaches 1 per μm at 0.83 eV, and at 1.40 eV all of them do, a spread of 0.58 eV. The first polarisation lies along b and the last perpendicular to the bc plane, 90° apart.", "Up to 8 eV, the mean ε₂, smoothed, has a peak of 12 at 2.3 eV.", "Light of 589 nm lies above the direct gap, so the index there is the real part of a complex one, which we haven't tested and which can change fast with the wavelength. The mean index doesn't rise from 656 nm to 486, where it is 4.10 and 3.30, so it has no Abbe number.", "Sunlight (AM1.5G) offers 66.8 mA/cm² above the band gap of 0.43 eV, of which a film 500 nm thick on a mirror, with no reflection at its front, absorbs 52.3 by direct transitions. With only the radiative loss of a perfect absorber with that gap, a film's efficiency would be 8.4%.", "Without the coupling, by the same functional and shift, absorption would reach 1 per μm at 1.06 eV, which is 0.47 eV above its band gap of 0.59 eV; the spread between polarisations would be 0.69 eV; at 589 nm the absorption would be 33 per μm and the index 4.31; a film's efficiency would be 13.5%."]}, "run_times": {"this_property": ["r²SCAN single point, 2 runs (10 atoms): 10 s (36 k-points) and 15 s (120 k-points) on 4 vCPUs (AMD EPYC).", "r²SCAN single point with band energies, 2 runs (10 atoms, 72 k-points): 9 s (bands at 47 k-points) and 15 s (bands at 124 k-points) on 16 vCPUs (AMD EPYC).", "r²SCAN single point with band energies (10 atoms, 72 k-points, bands at 11 k-points): 13 s on 4 vCPUs (AMD EPYC).", "HSE06 single point with band energies (10 atoms, 50 k-points, bands at 7 k-points): 37 s on 16 vCPUs (AMD EPYC).", "r²SCAN+SOC single point with band energies (10 atoms, 48 k-points, with a search for the band edges over many further k-points): 16 s on 16 vCPUs (AMD EPYC).", "r²SCAN+SOC ground state and band symmetries (10 atoms, 96 k-points): 1.9 min on 16 vCPUs (AMD EPYC).", "r²SCAN+SOC single point with independent-particle optics (10 atoms, 120 k-points, 960-point k-mesh for the optics, 158 empty bands): 25 min on 32 vCPUs (AMD EPYC).", "r²SCAN single point with independent-particle optics (10 atoms, 120 k-points, 960-point k-mesh for the optics, 79 empty bands): 2.3 min on 16 vCPUs (AMD EPYC).", "r²SCAN single point with independent-particle optics (10 atoms, 100 k-points, 79 empty bands): 14 min on 4 vCPUs (AMD EPYC).", "Together these used 16 vCPU-hours."]}}